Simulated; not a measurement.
{"material": "Two layers of GaSe, parallel, at −2% biaxial strain", "series": ["Two layers of GaSe, parallel: the biaxial strain changes"], "method": "Plane-wave PAW DFT in VASP, with static nuclei and a dipole correction, for a free-standing stack. It's relaxed in r²SCAN+rVV10 at 480 eV and 12×12 k-points, and again in each of rev-vdW-DF2, optB86b-vdW and LDA, on that method's own lattice. The lattice is the lone layer's, with the stated strain (positive is tensile). HSE06-D3(BJ) gives single points on the r²SCAN+rVV10 structures, at 350 eV and 9×9 k-points. Levels are generalised Kohn–Sham ones, on the mesh and the lines of symmetry, or for HSE06 on its mesh and at the main method's edges and valleys. Spin–orbit coupling is left out unless it's named, and starts with spin were tried in r²SCAN+rVV10. Each layer's type of structure is assumed, and it may never have been made in that form. The whole upper layer is shifted along the cell's long diagonal, and at each shift only its mean place in the plane is held. Each stacking keeps its symmetry, which in the hollows is threefold. Barriers and stresses are read from a Fourier series through those energies and slopes. Real bilayers switch by moving their walls, so the barrier gives no coercive field. The FFT grids are set by hand, so that compared runs share them, and VASP warns wherever one is under its accurate size.", "definitions": "In the eclipsed stacking the facing anions lie over each other, and the hollow ones are a third and two thirds of the cell's long diagonal from it. A stacking's letters are its planes' sites from the bottom, with capitals for the anions and a space between layers. Two layers are parallel if the sites run the same way from the first plane of each to its second. The binding energy is against the layers alone on the same lattice, per area of one interface, and a spacing is between the facing planes of atoms. The potential's step is the electrostatic potential in the vacuum above less that below, and so is positive where the dipole points up. An electron's vacuum level is that much higher below than above. The polarisation is the dipole per area, which is ε₀ times the step. The moved electrons are those that cross the middle of a gap as the layers are put together.", "known_errors": ["Against measurements, r²SCAN+rVV10's mean absolute error, as a share of their mean, is 16% for the steps of BN's and four dichalcogenides' parallel stacks of 2 to 6 layers (chiefly Wang et al., arXiv:2108.07659, and Cao et al., arXiv:2407.20303; 14 values, mostly too low; 18% in changes between like cases, with 13 of 16 the right way; mark met); 2.8% for a BN bilayer's steps up to 1.7 GPa (arXiv:2609.30491; 5 values, mostly too high; 13% in changes between like cases, with 10 of 10 the right way; mark met); 6% for the splittings at K between the layers of WSe₂ (2 values; 36% in changes between like cases, with 1 of 1 the right way; mark met); 7% for bilayers' shear modes (10 values, mostly too low; 29% in changes between like cases, with 4 of 4 the right way; mark met); 6% for their breathing modes (7 values, mostly too low; 48% in changes between like cases, with 5 of 5 the right way; mark met); 51% for a shear wall's width in WS₂ (Weston et al., arXiv:1911.12664, who don't define it; 1 value, too high; mark missed); 0.3% for hexagonal layers' lattice constants, against their bulk crystals' (11 values, mostly too high; 2.2% in changes between like cases, with 53 of 53 the right way; mark met); 1.6% for the distances between layers' middles, against their bulk crystals' (13 values, mostly too high; 3.4% in changes between like cases, with 67 of 67 the right way; mark met). The marks are our own, and were set beforehand.", "Barriers and binding energies weren't checked against measurements. In an early sample of these bilayers, the bridge's energy differs from the RPA's by 6% (40 cases, and 30% at worst) in r²SCAN+rVV10, and by 77% (40 cases, mostly above, and 124% at worst) in HSE06-D3(BJ). Neither the RPA nor HSE06-D3(BJ) has its own spacings, on which that energy depends steeply.", "The LDA has no long-range dispersion. Its binding energies in an early sample of bilayers differ from r²SCAN+rVV10's by 34% (144 cases, mostly below, and 50% at worst).", "In an early sample, Quantum ESPRESSO differs from VASP by 7% (47 cases, mostly below, and at worst −9.9 against +1.9 mV) in the step, and 11% (56 cases, mostly below, and 18% at worst) in the bridge's energy. Each such percentage is the sum of the differences' sizes over the sum of the values'. A later case can differ by more than the sample's worst.", "A Janus layer's own step differs between the codes through Quantum ESPRESSO's potentials, which were made for PBE. In one MoSSe layer its step is 11% under VASP's with PseudoDojo's and 5% over with SG15's, while harder potentials move VASP's by under 2%.", "Band edges and gaps weren't checked against measurements. These methods' gaps, HSE06's included, are usually under a free layer's quasiparticle gap."], "layers_from_the_bottom": [{"layer": "GaSe", "structure": "of GaSe's type", "r²SCAN+rVV10": {"own_lattice_constant_A": 3.751, "strain_percent": -2.0, "size_of_its_own_step_V": 0.0}}], "symmetry": "The two hollow stackings are each other's mirror images, with the same energy and opposite dipoles. So only the first is listed, and the bridge and the eclipsed stacking have no vertical dipole.", "lattice_constant_A": {"r²SCAN+rVV10": 3.676, "rev-vdW-DF2": 3.707, "optB86b-vdW": 3.698, "LDA": 3.632}, "binding_energy_in_the_lower_hollow_meV_per_A2": {"r²SCAN+rVV10": 15.1, "LDA": 8.62}, "stackings": {"first hollow": {"sites": "AbbA BccB", "spacing_A": {"r²SCAN+rVV10": 3.342, "rev-vdW-DF2": 3.249, "optB86b-vdW": 3.25, "LDA": 3.144}, "potential's_step_mV": {"r²SCAN+rVV10": -17.4, "rev-vdW-DF2": -24.8, "optB86b-vdW": -23.7, "LDA": -29.0, "HSE06-D3(BJ)": -15.6}, "upward_force_left_on_the_upper_layer_eV_per_A_per_cell": {"HSE06-D3(BJ)": -0.087}, "electrons_moved_up_1e12_per_cm2": {"r²SCAN+rVV10": [0.59]}, "rise_of_the_mean_potential_at_the_atoms_between_the_layers_mV": {"r²SCAN+rVV10": -17.7, "rev-vdW-DF2": -24.8, "rev-vdW-DF2 with spin–orbit coupling": -24.8, "optB86b-vdW": -23.7, "LDA": -30.0, "HSE06": -15.6}, "shear_mode_of_rigid_layers_per_cm": {"r²SCAN+rVV10": 12.4, "optB86b-vdW": 12.8, "LDA": 13.2}, "breathing_mode_of_rigid_layers_per_cm": {"r²SCAN+rVV10": 24.0, "rev-vdW-DF2": 24.5, "optB86b-vdW": 24.6, "LDA": 24.2}, "gap_eV": {"r²SCAN+rVV10": 2.308, "rev-vdW-DF2": 1.818, "rev-vdW-DF2 with spin–orbit coupling": 1.79, "optB86b-vdW": 1.879, "LDA": 1.84, "HSE06": 2.728}, "valence_and_conduction_edges_against_the_vacuum_above_eV": {"r²SCAN+rVV10": [-5.856, -3.548], "rev-vdW-DF2": [-5.776, -3.958], "rev-vdW-DF2 with spin–orbit coupling": [-5.743, -3.954], "optB86b-vdW": [-5.748, -3.869], "LDA": [-5.739, -3.899], "HSE06": [-6.11, -3.382]}, "their_places": {"r²SCAN+rVV10": ["0.17 of the way from Γ to K, with 49% and 51% on the layers from the bottom", "M, with 54% and 46% on the layers from the bottom"], "rev-vdW-DF2 with spin–orbit coupling": ["0.14 of the way from Γ to K, with 49% and 51% on the layers from the bottom", "Γ, with 51% and 49% on the layers from the bottom"], "HSE06": ["0.17 of the way from Γ to K, with 49% and 51% on the layers from the bottom", "M, with 54% and 46% on the layers from the bottom"]}}, "bridge": {"sites": "midway between the hollows", "energy_over_the_first_hollow_meV_per_cell": {"r²SCAN+rVV10": 12.21, "LDA": 12.55, "HSE06-D3(BJ)": 19.22}, "spacing_A": {"r²SCAN+rVV10": 3.446, "LDA": 3.274}, "upward_force_left_on_the_upper_layer_eV_per_A_per_cell": {"HSE06-D3(BJ)": -0.085}}, "eclipsed": {"sites": "AbbA AbbA", "energy_over_the_first_hollow_meV_per_cell": {"r²SCAN+rVV10": 60.78, "LDA": 51.16, "HSE06-D3(BJ)": 98.39}, "spacing_A": {"r²SCAN+rVV10": 3.945, "rev-vdW-DF2": 3.856, "optB86b-vdW": 3.848, "LDA": 3.833}, "upward_force_left_on_the_upper_layer_eV_per_A_per_cell": {"HSE06-D3(BJ)": -0.078}}}, "sliding_between_the_hollows": {"change_in_the_step_from_the_first_to_the_second_mV": {"r²SCAN+rVV10": 34.7, "rev-vdW-DF2": 49.6, "optB86b-vdW": 47.3, "LDA": 58.0, "HSE06-D3(BJ)": 31.3}, "half_the_change_in_polarisation_pC_per_m": {"r²SCAN+rVV10": 0.154, "rev-vdW-DF2": 0.22, "optB86b-vdW": 0.21, "LDA": 0.257, "HSE06-D3(BJ)": 0.139}, "methods_agree_on_that_change's_sign": "yes", "barrier_from_the_lower_hollow_meV_per_cell": {"r²SCAN+rVV10": 12.21, "LDA": 12.55}, "barrier_from_the_lower_hollow_meV_per_A2": {"r²SCAN+rVV10": 1.043, "LDA": 1.099}, "largest_shear_stress_out_of_the_lower_hollow_MPa": {"r²SCAN+rVV10": 243.0, "LDA": 268.0}}, "lone_wall_between_opposite_domains": {"model": "These are worked out from each method's sliding curve and the layer's stiffness, by the continuum Frenkel–Kontorova model of two flat sheets that share the strain, and not from a cell with a wall in it. A shear wall runs along the slip, and a tensile one across it. The width is the slip over its steepest gradient.", "layer's_C11_and_C12_N_per_m": {"r²SCAN+rVV10": [94.5, 26.3], "rev-vdW-DF2": [83.8, 21.6], "optB86b-vdW": [85.0, 22.2], "LDA": [92.5, 25.0]}, "shear_wall's_energy_eV_per_nm": {"r²SCAN+rVV10": 0.667, "optB86b-vdW": 0.661, "LDA": 0.683}, "shear_wall's_width_nm": {"r²SCAN+rVV10": 4.79, "optB86b-vdW": 4.5, "LDA": 4.59}, "tensile_wall's_energy_eV_per_nm": {"r²SCAN+rVV10": 1.11, "optB86b-vdW": 1.087, "LDA": 1.13}, "tensile_wall's_width_nm": {"r²SCAN+rVV10": 7.98, "optB86b-vdW": 7.41, "LDA": 7.6}}, "r²SCAN+rVV10_along_the_long_diagonal": {"shift_from_the_eclipsed_stacking_A": [0.0, 1.061, 2.122, 2.653, 3.183], "energy_meV_per_cell": [60.78, 37.3, 0.0, 6.87, 12.21], "spacing_A": [3.945, 3.683, 3.342, 3.399, 3.446], "potential's_step_mV": [0.0, -2.6, -17.4, -11.0, 0.0]}, "r²SCAN+rVV10_structure_in_the_first_hollow": {"cell_A": [[3.1834, -1.8379, 0.0], [3.1834, 1.8379, 0.0], [0.0, 0.0, 27.0]], "fractional_positions": {"Se": "0.0000 0.0000 0.2595; 0.0000 0.0000 0.4381; 0.3333 0.3333 0.5619; 0.3333 0.3333 0.7405", "Ga": "0.3333 0.3333 0.3038; 0.3333 0.3333 0.3938; 0.6667 0.6667 0.6062; 0.6667 0.6667 0.6962"}}, "run_times": ["r²SCAN+rVV10 relaxation in VASP, 4 runs (4 atoms): 161 to 407 s each on 8 vCPUs (AMD EPYC).", "r²SCAN+rVV10 relaxation in VASP, 4 runs (4 to 8 atoms): 378 to 663 s each on 16 vCPUs (AMD EPYC, Intel Xeon).", "r²SCAN+rVV10 relaxation in VASP, 4 runs (8 atoms): 514 to 702 s each on 32 vCPUs (AMD EPYC).", "r²SCAN+rVV10 single point and bands in VASP (8 atoms): 248 s on 32 vCPUs (Intel Xeon).", "r²SCAN+rVV10 single points in VASP (8 atoms): 940 s on 16 vCPUs (AMD EPYC).", "rev-vdW-DF2 relaxation in VASP, 7 runs (4 to 8 atoms): 40 to 365 s each on 8 vCPUs (AMD EPYC, Intel Xeon).", "rev-vdW-DF2 relaxation in VASP, 3 runs (8 atoms): 276 to 321 s each on 16 vCPUs (AMD EPYC, Intel Xeon).", "rev-vdW-DF2 single point and bands in VASP (8 atoms): 119 s on 16 vCPUs (AMD EPYC).", "rev-vdW-DF2 single point and bands with spin–orbit coupling in VASP (8 atoms): 451 s on 32 vCPUs (Intel Xeon).", "rev-vdW-DF2 single points in VASP (8 atoms): 824 s on 8 vCPUs (AMD EPYC).", "optB86b-vdW relaxation in VASP, 7 runs (4 to 8 atoms): 75 to 388 s each on 8 vCPUs (AMD EPYC, Intel Xeon).", "optB86b-vdW relaxation in VASP, 3 runs (8 atoms): 312 to 598 s each on 16 vCPUs (AMD EPYC).", "optB86b-vdW single point and bands in VASP (8 atoms): 89 s on 16 vCPUs (AMD EPYC).", "optB86b-vdW single points in VASP (8 atoms): 418 s on 8 vCPUs (AMD EPYC).", "LDA relaxation in VASP, 7 runs (4 to 8 atoms): 28 to 307 s each on 8 vCPUs (AMD EPYC, Intel Xeon).", "LDA relaxation in VASP, 3 runs (8 atoms): 147 to 240 s each on 16 vCPUs (AMD EPYC, Intel Xeon).", "LDA single point and bands in VASP (8 atoms): 118 s on 16 vCPUs (AMD EPYC).", "LDA single points in VASP (8 atoms): 499 s on 8 vCPUs (AMD EPYC).", "HSE06-D3(BJ) single point in VASP, 3 runs (8 atoms): 1,732 to 2,955 s each on 32 vCPUs (AMD EPYC).", "r²SCAN+rVV10 single points with spin in VASP (8 atoms): 819 s on 16 vCPUs (AMD EPYC).", "r²SCAN+rVV10 single points of the layers, together and alone, in VASP (8 atoms): 573 s on 16 vCPUs (AMD EPYC)."]}